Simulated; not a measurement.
{"formula": "Pd12Pt3Al", "space_group": "P4/mmm", "property": "electric field gradients and quadrupole couplings", "method": {"name": "r²SCAN", "program": "our DFT code", "known_error": "These runs use our DFT code's usual PAW data, as the ground state did."}, "notes": ["The gradients are for atoms at rest. Vzz is the tensor's principal value of largest size. A coupling is the size of eQVzz/h, for the isotope's tabulated quadrupole moment Q (Stone, IAEA, INDC(NDS)-0833, 2021). A site's number counts its element's sites in the structure's order.", "Spin–orbit coupling is left out, which can move the gradients at and beside Pt. In our tests it moved some heavy elements' by next to nothing, and Bi's in Bi₂Se₃ by over half.", "The gradients are those of the magnetic state, whose order, uneven filling of the orbitals or slight distortion can give a site a gradient or an asymmetry that the structure's symmetry forbids. Where it makes a site's atoms differ, the largest is given. An NQR line leaves out the hyperfine field of that order, which would split it."], "caution": "Some of these results are doubtful; see the notes after them.", "structure": {"cell": {"a": 3.903, "c": 15.61}, "sites": [["Pd", "1a", 0, 0, 0], ["Pd", "1b", 0, 0, 0.5], ["Pd", "2g", 0, 0, 0.2533], ["Pd", "4i", 0, 0.5, 0.1255], ["Pd", "4i", 0, 0.5, 0.3799], ["Pt", "1c", 0.5, 0.5, 0], ["Pt", "2h", 0.5, 0.5, 0.2504], ["Al", "1d", 0.5, 0.5, 0.5]], "relaxed_in": "r²SCAN", "starting_structure": "a calculated one from the Alexandria database"}, "values": {"sites": {"Pd1": {"Vzz_1e21_V_per_m2": -2.28, "asymmetry": 0.0, "isotope": "105Pd", "quadrupole_coupling_size_MHz": 36.4, "highest_NQR_line_MHz": 10.9}, "Pd2": {"Vzz_1e21_V_per_m2": -3.68, "asymmetry": 0.0, "isotope": "105Pd", "quadrupole_coupling_size_MHz": 58.7, "highest_NQR_line_MHz": 17.6}, "Pd3": {"Vzz_1e21_V_per_m2": -2.02, "asymmetry": 0.0, "isotope": "105Pd", "quadrupole_coupling_size_MHz": 32.2, "highest_NQR_line_MHz": 9.67}, "Pd4": {"Vzz_1e21_V_per_m2": -2.04, "asymmetry": 0.06, "isotope": "105Pd", "quadrupole_coupling_size_MHz": 32.5, "highest_NQR_line_MHz": 9.75}, "Pd5": {"Vzz_1e21_V_per_m2": -1.97, "asymmetry": 0.87, "isotope": "105Pd", "quadrupole_coupling_size_MHz": 31.4, "highest_NQR_line_MHz": 8.49}, "Pt1": {"Vzz_1e21_V_per_m2": 0.98, "asymmetry": 0.0, "Vzz_axis": "along c"}, "Pt2": {"Vzz_1e21_V_per_m2": -2.87, "asymmetry": 0.0, "Vzz_axis": "along c"}, "Al": {"Vzz_1e21_V_per_m2": -0.41, "asymmetry": 0.0, "isotope": "27Al", "quadrupole_coupling_size_MHz": 1.47, "highest_NQR_line_MHz": 0.441}}}, "ground_state": {"method": "r²SCAN", "program": "our DFT code", "energy_above_hull_meV_per_atom": 18, "magnetic_order": "ferromagnetic", "kind_of_order_is_decided_in_this_method": false}, "notes_on_the_results": {"notes": ["By Löwdin's projections in our DFT code, Pt1's d orbitals hold 8.96 electrons, and dxy + dx²−y² − (dxz + dyz)/2 − dz² is +0.02, with z along the axis of Vzz; Pt2's d orbitals hold 9.00 electrons, and dxy + dx²−y² − (dxz + dyz)/2 − dz² is −0.05, with z along the axis of Vzz. These counts move charge from anions to cations, so they compare only between sites with like neighbours, and to about 0.03 electron. A positive imbalance makes Vzz more positive, but uneven p orbitals, which aren't counted, often outweigh it.", "The gradient at Pd1, Pd2, Pd3, Pd4, Pd5, Pt1 and Pt2 is what is left of large parts that cancel. In our repeats of gradients over 0.3 × 10²¹ V/m² that passed our other checks, our DFT code's and VASP's sizes differed by over a quarter at 3 of 36 sites of Pd.", "At Pd1, Pd2, Pd3, Pd4, Pd5 and Al, a coarser mesh of k-points may change the gradient by up to a quarter, or by 0.04 × 10²¹ V/m² where it is small.", "We haven't compared a gradient at Pt1 and Pt2 with measurement, so the known error doesn't cover it.", "Where the asymmetry is near 1, Vzz's sign and axis say little.", "The remaining notes are on the crystal's structure and ground state.", "The magnetic order is undecided, since the lowest states are too close to rank with confidence. DFT often gives a metal weak moments that the real one lacks, so this one's may not be real.", "The moments vanish in a run with spin–orbit coupling, so the magnetic order that is given may exist only without it."]}, "run_times": {"this_property": ["Our DFT code, r²SCAN single point with electric field gradients (16 atoms, 768 k-points, spin-polarised): 85 s on 16 vCPUs (Intel Xeon).", "Our DFT code, r²SCAN single point with electric field gradients on a coarser k-mesh as a check (16 atoms, 392 k-points, spin-polarised): 5.2 min on 4 vCPUs (Intel Xeon).", "Our DFT code, r²SCAN single point (16 atoms, 1,152 k-points, spin-polarised): 2.1 min on 16 vCPUs (Intel Xeon).", "Together these used 77 vCPU-minutes."]}}